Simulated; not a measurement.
{"formula": "C11H16ClN3O6S2", "space_group": "P-1", "property": "relaxed structure and formation energy", "method": {"name": "r²SCAN+rVV10", "program": "dft", "known_error": "On molecular and organic crystals with hydrogen in our tests, none with a Hubbard U, it put 14 formation energies 0.1 eV per atom below their measured enthalpies, and made volumes 5% too small, on average. Its competing phases and elements may have used any of our builds. Put on one zero, their energies agreed within 0.13 meV per atom in nine of ten, but about one magnetic run in fifty ended in another state."}, "notes": ["The hull is built from a list of measured and predicted phases of these elements, in the same method. Most of those were relaxed by a learned potential and then loosely by DFT, which in a few left the potential's cell as it was.", "The formation energy leaves out zero-point energy, which matters with so much hydrogen, and in our tests those of compounds rich in N–H bonds lay 0.06 to 0.19 eV per atom below their measured enthalpies.", "The cohesive energy is relative to free atoms, and not to free molecules.", "An organic compound can lie far above the hull and still keep, since its bonds change only over high barriers.", "The groups are judged by their atoms' distances, and leave out bonds to metals.", "A label such as C1 counts that element's sites, in the structure's order.", "The formation energy is relative to graphite, H₂ molecules, O₂ molecules, N₂ molecules, orthorhombic S₈ and Cl₂ molecules.", "Our list of phases has no other structure of this formula, so none was compared.", "In a crystal of molecules, the gap in r²SCAN+rVV10 was typically 35 to 45% narrower than by G₀W₀ in our tests."], "values": {"formation_energy_eV_per_atom": -0.337, "energy_above_hull_meV_per_atom": 289, "cohesive_energy_eV_per_atom": 4.47, "band_gap_eV": 3.43, "gap_is_direct": true, "least_direct_gap_eV": 3.43, "density_g_per_cm3": 1.7, "volume_Å3_per_atom": 9.68, "magnetic_order": "none", "covalent_groups_of_non_metals_per_formula_unit": {"C7H8ClN3O4S2": 1, "C4H8O2": 1}, "dimensions_of_bonding": 0, "is_polar": false, "nearest_neighbours_Å": {"H–N": 1.01, "C–H": 1.08, "C–N": 1.35, "C–C": 1.38, "C–O": 1.43, "O–S": 1.44, "C–Cl": 1.73}, "neighbours": {"C1": "1 N at 1.35 Å and 2 C at 1.41 and 1.42 Å", "C2 and C5": "2 C at 1.38 to 1.42 Å (118 to 121° apart) and 1 S at 1.75 to 1.76 Å", "C3, C6, C10 and C11": "2 H at 1.09 to 1.10 Å (109 to 110° apart), 1 O at 1.43 Å and 1 C at 1.51 Å (O–C–C 110 to 111°)", "C4 and C7": "1 H at 1.08 Å and 2 C at 1.38 to 1.41 Å (C–C–C 121°)", "C8": "2 C at 1.38 and 1.41 Å (122° apart) and 1 Cl at 1.73 Å", "C9": "2 H at 1.08 and 1.09 Å (109° apart) and 2 N at 1.44 and 1.47 Å (N–C–N 111°)", "H1, H3, H4, H6, H7, H8, H9, H10, H11, H12, H14 and H16": "1 C at 1.08 to 1.10 Å", "H2": "1 N at 1.01 Å, facing 1 O at 2.09 Å (N–H···O 148°)", "H5 and H13": "1 N at 1.03 to 1.04 Å, facing 1 O at 1.79 to 1.84 Å (N–H···O 166 to 167°)", "H15": "1 N at 1.02 Å, facing 1 N at 2.07 Å (N–H···N 157°)", "O1 and O4": "2 C at 1.43 Å (111° apart)", "O2, O3, O5 and O6": "1 S at 1.44 Å", "N1": "1 H at 1.01 Å and 2 C at 1.35 and 1.44 Å (C–N–C 121°)", "N2": "2 H at 1.02 and 1.03 Å (116° apart) and 1 S at 1.62 Å", "N3": "1 H at 1.04 Å, 1 C at 1.47 Å and 1 S at 1.65 Å (C–N–S 111°)", "S1 and S2": "2 O at 1.44 Å (118 to 119° apart), 1 N at 1.62 to 1.65 Å and 1 C at 1.75 to 1.76 Å", "Cl": "1 C at 1.73 Å"}, "lowest_mixture_of_other_formulas": [{"formula": "(NH4)2SO4", "space_group": "Pna2_1", "share_of_atoms": 0.385, "formation_energy_eV_per_atom": -0.92, "structure_is_from": "the Materials Project"}, {"formula": "C", "share_of_atoms": 0.282}, {"formula": "H2O", "space_group": "R-3", "share_of_atoms": 0.154, "formation_energy_eV_per_atom": -1.067, "structure_is_from": "the Materials Project"}, {"formula": "NH4Cl", "space_group": "P-43m", "share_of_atoms": 0.154, "formation_energy_eV_per_atom": -0.706, "structure_is_from": "the Materials Project"}, {"formula": "S", "share_of_atoms": 0.026}], "energy_above_that_mixture_meV_per_atom": 289}, "structure": {"cell": {"a": 6.629, "b": 9.686, "c": 12.726, "alpha": 86.7, "beta": 77.45, "gamma": 71.22}, "sites": [["C", "2i", 0.0024, 0.2681, 0.1364], ["C", "2i", 0.0489, 0.4352, 0.8263], ["C", "2i", 0.1302, 0.0869, 0.5048], ["C", "2i", 0.1312, 0.4545, 0.195], ["C", "2i", 0.1598, 0.3099, 0.1752], ["C", "2i", 0.1729, 0.9362, 0.5522], ["C", "2i", 0.1761, 0.6188, 0.8884], ["C", "2i", 0.1986, 0.4752, 0.8711], ["C", "2i", 0.2228, 0.0123, 0.1246], ["C", "2i", 0.3101, 0.4918, 0.4733], ["C", "2i", 0.4973, 0.515, 0.3905], ["H", "2i", 0.0251, 0.1684, 0.5661], ["H", "2i", 0.1019, 0.8969, 0.8984], ["H", "2i", 0.1927, 0.9084, 0.1314], ["H", "2i", 0.1908, 0.5972, 0.5035], ["H", "2i", 0.2066, 0.0393, 0.288], ["H", "2i", 0.2502, 0.4832, 0.2279], ["H", "2i", 0.2408, 0.9297, 0.6238], ["H", "2i", 0.2311, 0.4279, 0.4387], ["H", "2i", 0.2822, 0.1108, 0.4738], ["H", "2i", 0.287, 0.8536, 0.4932], ["H", "2i", 0.2946, 0.6461, 0.9225], ["H", "2i", 0.341, 0.0126, 0.0499], ["H", "2i", 0.3312, 0.2611, 0.646], ["H", "2i", 0.3891, 0.5904, 0.6429], ["H", "2i", 0.4345, 0.1409, 0.7419], ["H", "2i", 0.437, 0.584, 0.3258], ["O", "2i", 0.0262, 0.098, 0.4154], ["O", "2i", 0.0975, 0.7334, 0.2605], ["O", "2i", 0.0958, 0.1641, 0.8869], ["O", "2i", 0.3894, 0.4106, 0.5615], ["O", "2i", 0.438, 0.2078, 0.3008], ["O", "2i", 0.4345, 0.8457, 0.8945], ["N", "2i", 0.0189, 0.127, 0.1259], ["N", "2i", 0.3051, 0.1905, 0.7067], ["N", "2i", 0.3171, 0.0295, 0.2152], ["S", "2i", 0.0782, 0.2545, 0.7931], ["S", "2i", 0.3937, 0.1763, 0.2007], ["Cl", "2i", 0.4189, 0.3438, 0.9069]], "relaxed_in": "r²SCAN+rVV10", "before_relaxation": {"source": "a measured one from the Crystallography Open Database", "space_group": "P-1", "cell": {"a": 6.668, "b": 9.859, "c": 12.915, "alpha": 87.05, "beta": 78.02, "gamma": 70.87}, "sites": [["C", "2i", 0.0001, 0.2661, 0.1343], ["C", "2i", 0.051, 0.442, 0.8278], ["C", "2i", 0.1229, 0.0892, 0.5052], ["C", "2i", 0.1283, 0.4491, 0.1932], ["C", "2i", 0.1567, 0.3064, 0.173], ["C", "2i", 0.1711, 0.9428, 0.5531], ["C", "2i", 0.1784, 0.6216, 0.8898], ["C", "2i", 0.2005, 0.4808, 0.8722], ["C", "2i", 0.2164, 0.0118, 0.1259], ["C", "2i", 0.3169, 0.4822, 0.474], ["C", "2i", 0.4961, 0.5075, 0.3926], ["H", "2i", 0.0247, 0.162, 0.5589], ["H", "2i", 0.084, 0.892, 0.892], ["H", "2i", 0.1886, 0.9187, 0.1322], ["H", "2i", 0.2042, 0.5753, 0.4975], ["H", "2i", 0.23, 0.039, 0.2727], ["H", "2i", 0.2334, 0.4725, 0.2218], ["H", "2i", 0.2359, 0.9418, 0.6156], ["H", "2i", 0.2494, 0.4232, 0.4424], ["H", "2i", 0.2591, 0.1122, 0.4823], ["H", "2i", 0.2774, 0.871, 0.5009], ["H", "2i", 0.2843, 0.6437, 0.9186], ["H", "2i", 0.3206, 0.0098, 0.0586], ["H", "2i", 0.328, 0.259, 0.661], ["H", "2i", 0.3965, 0.5859, 0.6345], ["H", "2i", 0.405, 0.163, 0.7409], ["H", "2i", 0.4365, 0.5596, 0.3324], ["O", "2i", 0.0231, 0.0946, 0.4156], ["O", "2i", 0.0917, 0.723, 0.261], ["O", "2i", 0.0937, 0.1755, 0.8858], ["O", "2i", 0.399, 0.4103, 0.563], ["O", "2i", 0.4318, 0.2056, 0.2984], ["O", "2i", 0.4414, 0.8505, 0.8925], ["N", "2i", 0.0155, 0.1268, 0.1239], ["N", "2i", 0.3058, 0.2002, 0.7114], ["N", "2i", 0.3111, 0.0309, 0.215], ["S", "2i", 0.08, 0.2638, 0.7939], ["S", "2i", 0.3883, 0.1734, 0.2001], ["Cl", "2i", 0.4216, 0.3499, 0.9075]]}}, "measured": ["Measured at 123 K: a = 6.668 Å, b = 9.859 Å, c = 12.915 Å, α = 87.05°, β = 78.02° and γ = 70.87° (Johnston et al., Acta Crystallographica E, 2005; COD 2206412). The relaxed volume is 3.8% smaller. In the measured cell, the relaxed fractional coordinates put every atom but H within 0.12 Å of its measured place, and every H within 0.26 Å. A measured place of H is often rough, above all where it was found with X-rays, which hardly see H and put it too near the atom that it is bonded to."], "notes_on_the_results": {"notes": ["DFT reaches this structure both by itself and after a learned potential has taken the relaxation's first steps. No distortion of lower symmetry was looked for, except any that an order of spins or orbitals brings, so the crystal may be unstable against one.", "The strongest bonds, judged by their lengths, form separate C₇H₈O₄N₃S₂Cl and C₄H₈O₂ groups, and the shortest contact between those is H–O at 1.79 Å. Between atoms other than H it is O–N at 2.81 Å.", "No moments survive from a start with parallel spins.", "The band gap is direct, at the zone-boundary point k = (0.5, 0, 0). Here k is in the reciprocal axes of the conventional cell."]}, "run_times": {"relaxation_and_ground_state": ["The learned potential PET-MAD, first guess at the structure, which DFT may not use (78 atoms): 84 s on 4 vCPUs (AMD EPYC).", "r²SCAN+rVV10 single point, 2 runs (78 atoms, spin-polarised): 17 s (12 k-points) and 22 s (16 k-points) on 16 vCPUs (AMD EPYC).", "r²SCAN+rVV10 relaxation, 3 runs (78 atoms): from 24 s (12 k-points, 12 steps) to 28 s (12 k-points, 14 steps) on 16 vCPUs (AMD EPYC), summing to 79 s.", "r²SCAN+rVV10 single point with band energies, 2 runs (78 atoms, 16 k-points): 33 s (bands at 88 k-points) and 33 s (bands at 51 k-points) on 16 vCPUs (AMD EPYC).", "Together these used 55 vCPU-minutes."]}}